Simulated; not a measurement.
{"formula": "Ni2FeS4", "space_group": "Imma", "property": "plasma frequency and Fermi velocity", "method": {"name": "r²SCAN", "program": "The DFT code and BoltzTraP2 26.3.1", "known_error": "In our tests on 28 metals, its plasma frequencies missed the measured ones by 13% in the median and were mostly too high, most of all in the magnets Fe and FeSn, at 1.7 and 2.6 times the measured."}, "notes": ["BoltzTraP2 interpolated the bands from 428 irreducible k-points. The sums over the Fermi surface are at 300 K, without spin–orbit coupling. The plasma frequency is Drude's, unscreened. All electrons are taken to have one mean free path λ, which isn't calculated. Correlations that make electrons heavier are left out.", "These are the figures of the magnetic order that is given, and can change much with that order.", "The remaining notes are on the crystal's structure and ground state.", "Without a U, r²SCAN can turn an insulating sulfide or selenide with moments into a metal, as r²SCAN did GaV₄S₈ in our tests, though most such metals had no gap in HSE06 either.", "r²SCAN can give a metal moments that are too large, or that the real one lacks, and can choose the wrong order."], "structure": {"cell": {"a": 6.498, "b": 6.73, "c": 9.427}, "sites": [["Ni", "4a", 0, 0, 0], ["Ni", "4e", 0, 0.25, 0.6273], ["Fe", "4c", 0.25, 0.25, 0.25], ["S", "8h", 0, 0.0148, 0.2424], ["S", "8i", 0.2363, 0.25, 0.0102]], "relaxed_in": "r²SCAN", "starting_structure": "a calculated one from the Alexandria database"}, "values": {"plasma_frequency_eV": 2.44, "rms_fermi_velocity_1e5_m_per_s": 3.07, "resistivity_times_mean_free_path_1e-16_ohm_m2": 27.1, "lowest_plasma_frequency_eV": 2.33, "highest_plasma_frequency_eV": 2.53, "resistivity_times_mean_free_path_along_best_axis_1e-16_ohm_m2": 25.5, "resistivity_times_mean_free_path_along_worst_axis_1e-16_ohm_m2": 28.6, "spin_polarisation_of_current_percent": 20}, "ground_state": {"method": "r²SCAN", "program": "dft", "energy_above_hull_meV_per_atom": 33, "magnetic_order": "ferrimagnetic"}, "notes_on_the_results": {"notes": ["The plasma frequency is 2.53 eV along c, 2.45 along b and 2.33 along a, with a root mean square of 2.44.", "The resistivity times λ is 25.5 × 10⁻¹⁶ Ω m² along c, 27.4 along b and 28.6 along a, with a harmonic mean of 27.1.", "The mean plasma frequency is 1.89 eV for the majority spin and 1.55 eV for the minority spin, which add in squares. In these sums the two spins have 0.14 and 0.22 states per eV and atom, with root-mean-square velocities of 3.81 and 2.49 × 10⁵ m/s. With one relaxation time, the current's spin polarisation is 20%, in favour of the majority spin.", "The remaining notes are on the crystal's structure and ground state.", "The crystal lies 33 meV per atom above another structure of this formula, one from the Materials Project in space group Fd-3m."]}, "run_times": {"this_property": ["r²SCAN single point with band energies, 5 runs (14 atoms, 432 k-points, spin-polarised): from 28 s (bands at 64 k-points) to 70 s (bands at 171 k-points) on 16 vCPUs, summing to 4.0 min.", "BoltzTraP2, band interpolation and Boltzmann transport, 3 runs (14 atoms, 11 bands): from 3 s (64 irreducible k-points) to 6 s (428 irreducible k-points) on 4 vCPUs, summing to 13 s.", "Together these used 65 vCPU-minutes."]}}